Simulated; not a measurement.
{"formula": "Fe3NiN", "space_group": "Cmcm", "property": "magnetocrystalline anisotropy and orbital moments", "method": {"name": "r²SCAN with spin–orbit coupling, in the projected form, by second variation, summed by tetrahedra, without the spins' canting", "program": "dft", "known_error": "On 20 ferromagnetic metals in our tests, given their measured structures and orders, it had the measured easy direction for 16 and the anisotropy constant within a factor of two for 10, but another order can reverse its sign. r²SCAN has no unique form for spins that can tilt. On 60 random magnets with small cells, in the DFT code but with smearing, older PAW data and coarser k-meshes, the spin–orbit part in its multicollinear form, which we trust less, differed from the projected form's by a median of 21%, and had the other sign for 6."}, "notes": ["The anisotropy field is 2K/M, the magnetic hardness is √(K/μ₀M²), and the bound on the energy product is for a coercivity as large as that field.", "The anisotropy is for 0 K, and includes the dipolar energy. We haven't tested the orbital moments against measurements.", "An element's sites are numbered as they come in the structure.", "The remaining notes are on the crystal's structure and ground state.", "r²SCAN can give a metal moments that are too large, or that the real one lacks, and can choose the wrong order."], "caution": "The crystal's structure or ground state is in some doubt; see the notes after the results.", "structure": {"cell": {"a": 2.684, "b": 9.848, "c": 7.902}, "sites": [["Fe", "4c", 0, 0.0214, 0.25], ["Fe", "8f", 0, 0.3593, 0.0252], ["Ni", "4c", 0, 0.7456, 0.25], ["N", "4a", 0, 0, 0]], "relaxed_in": "r²SCAN", "starting_structure": "a calculated one from the Alexandria database"}, "values": {"anisotropy_constant_MJ_per_m3": 0.21, "anisotropy_energy_meV_per_magnetic_atom": 0.018, "easy_axis": "c", "hard_axis": "b", "direction_is_clear_of_the_k_point_error": true, "anisotropy_field_T": 0.27, "magnetic_hardness_parameter": 0.26, "bound_on_the_energy_product_kJ_per_m3": 372, "spin_magnetisation_T": 2.0, "orbital_moments_μB": {"spins along c": {"Fe1": 0.063, "Fe2": 0.044, "Ni": 0.072, "N": 0.005}, "spins along a": {"Fe1": 0.046, "Fe2": 0.049, "Ni": 0.063, "N": 0.003}}}, "measured": ["Measured on Fe3NiN (Pm-3m): saturation moment per atom 1.43 μB (powder).", "Measured on NiNFe3 (Pm-3m): saturation moment per atom 1.44 μB.", "Measured on Fe3NiN (fcc): saturation moment per atom 1.43 μB."], "ground_state": {"method": "r²SCAN", "program": "dft", "energy_above_hull_meV_per_atom": 89, "magnetic_order": "ferromagnetic"}, "notes_on_the_results": {"notes": ["Spin–orbit coupling is added to the collinear state by second variation. In r²SCAN the spin moments within atomic spheres are Fe1 2.74, Fe2 2.57, Ni 0.95, N 0.05 μB. The magnetic atoms are taken to be those of Fe1, Fe2 and Ni.", "The easiest direction is c. Spins along a cost 0.0175 meV per magnetic atom more, and along b, the hardest, 0.0427. The barrier between the first two is K = 0.215 MJ/m³, to within about 0.034 from the k-points and how they are summed.", "In meV per magnetic atom, the energy along a less that along c is made of +0.0304 from spin–orbit coupling in second variation with smearing, −0.0055 from removing the smearing and −0.0074 from the dipolar fields between the atoms (without a sample's shape). Half the change in each element's spin–orbit energy is Fe +0.0314, Ni +0.0003, N −0.0012. That splits what two elements cause together equally between them, and would add up to the first part if second order were exact.", "Orbital moments are means over a site's atoms, projected on orthogonalised (Löwdin) atomic orbitals, in second variation, and positive where parallel to the atom's spin.", "The dipolar part is summed over the spin density of the run without spin–orbit coupling. It leaves out each atom's field on itself, taking an atom to be all the points that lie nearest to it. With touching spheres as the atoms, it would be −0.0064 meV per magnetic atom, in place of −0.0074.", "In its projected form, r²SCAN sees the spin density only along the direction that is being tested, so a tilt of the spins away from that direction has no exchange field. Symmetry lets the spins cant when they lie along some of these directions. The projected form leaves out the energy of that canting, which can exceed the whole anisotropy, and reverse its sign.", "The finest k-mesh has 4,320 points. The directions' energies are summed on it by tetrahedra, which have no smearing but converge more slowly with the k-mesh. The density, the spin and orbital moments and the elements' shares have a Gaussian smearing of 0.1 eV. The PAW data and the cutoff, of 561 eV, are the defaults of the DFT code.", "The remaining notes are on the crystal's structure and ground state.", "Another structure of this formula, one from the Materials Project in space group Pm-3m, lies 32 meV per atom below the crystal."]}, "run_times": {"this_property": ["r²SCAN single point (10 atoms, 540 k-points, spin-polarised): 33 s on 4 vCPUs (Intel Xeon).", "NumPy and SciPy, dipolar sum over the spin density: 5 s on 4 vCPUs (Intel Xeon).", "r²SCAN single point with force-theorem magnetic anisotropy, continued from the converged state (10 atoms, 540 k-points, 4,320-point k-mesh for the non-self-consistent bands, spin-polarised): 6.5 min on 4 vCPUs (Intel Xeon).", "Together these used 28 vCPU-minutes."]}}